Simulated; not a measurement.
{"formula": "Ba4RuIr2O10", "space_group": "Cmc2_1", "property": "band gap", "method": {"name": "HSE06, without phonons or spin–orbit coupling", "program": "dft", "known_error": "In our one test on a magnet of a 4d or 5d metal HSE06's gap was about 2 eV wider than the measured one, and in 44 magnetic insulators of 3d metals it missed by 0.7 eV on average."}, "notes": ["HSE06 with spin–orbit coupling isn't set up here for magnets.", "Spin–orbit coupling, which is left out, may change this gap.", "Coordinates of k are in the reciprocal axes of the conventional cell.", "The remaining notes are on the crystal's structure and ground state.", "The ground state's band edges weren't searched for again with spin–orbit coupling, so its gap with that may be too wide. The ground state's two gaps alone don't show whether spin–orbit coupling has inverted the bands.", "The magnetic orders were compared without spin–orbit coupling, which is strong on Ru, and can change which is lowest.", "r²SCAN can choose the wrong magnetic order, or give one to a crystal that really has none."], "caution": "Some of these results are doubtful; see the notes after them.", "structure": {"cell": {"a": 5.793, "b": 13.279, "c": 13.17}, "sites": [["Ba", "4a", 0, 0.0104, 0], ["Ba", "4a", 0, 0.2121, 0.2458], ["Ba", "4a", 0, 0.2849, 0.524], ["Ba", "4a", 0, 0.4918, 0.771], ["Ru", "4a", 0, 0.3749, 0.0347], ["Ir", "4a", 0, 0.1274, 0.736], ["Ir", "4a", 0, 0.2505, 0.8848], ["O", "4a", 0, 0.021, 0.229], ["O", "4a", 0, 0.2145, 0.0353], ["O", "4a", 0, 0.2879, 0.7337], ["O", "4a", 0, 0.4823, 0.5336], ["O", "8b", 0.2321, 0.1388, 0.8517], ["O", "8b", 0.2295, 0.3616, 0.9196], ["O", "8b", 0.2485, 0.1318, 0.6312]], "relaxed_in": "r²SCAN", "starting_structure": "a guess, made by putting other elements into another crystal's structure, and relaxing or resizing it with learned potentials"}, "values": {"band_gap_eV": 1.35, "gap_type": "direct", "valence_top_at": "zone-boundary point k = (0.5, 0.5, 0)", "conduction_bottom_at": "zone-boundary point k = (0.5, 0.5, 0)", "least_direct_gap_eV": 1.35, "band_gap_with_spin_orbit_eV": null}, "ground_state": {"method": "r²SCAN", "program": "dft", "energy_above_hull_meV_per_atom": 0, "band_gap_eV": 0.5, "band_gap_with_spin_orbit_eV": 0.27, "magnetic_order": "ferromagnetic", "kind_of_order_is_decided_in_this_method": false}, "notes_on_the_results": {"notes": ["Both edges belong to the minority spin.", "The valence bands are as high at Γ, to within 0.01 eV.", "HSE06 can hold up moments and open a false gap in a compound of a 4d or 5d metal that is really a metal, as many ruthenates and molybdates are.", "The remaining notes are on the crystal's structure and ground state.", "The magnetic order is undecided, since the lowest states are too close to rank with confidence."]}, "run_times": {"this_property": ["HSE06 single point with band energies (34 atoms, 24 k-points, bands at 7 k-points, spin-polarised): 2.2 min on 32 vCPUs (AMD EPYC)."]}}